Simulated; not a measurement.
{"formula": "Hf3IrAl3Si2", "space_group": "P-62m", "property": "relaxed structure and formation energy", "method": {"name": "r²SCAN", "program": "dft", "known_error": "On alloys and other crystals with few anions or none in our tests, it missed measured formation enthalpies by 0.05 eV per atom and volumes by 1.5% on average. Its competing phases and elements may have used any of our builds. Put on one zero, their energies agreed within 0.13 meV per atom in nine of ten, but about one magnetic run in fifty ended in another state."}, "notes": ["A learned potential took the relaxation's first steps, and DFT finished it. No distortion of lower symmetry was looked for, except any that an order of spins or orbitals brings, so the crystal may be unstable against one.", "The values with spin–orbit coupling rest on a further run, with no atom moved. All the others leave it out.", "The hull is built from a list of measured and predicted phases of these elements, in the same method. Most of those were relaxed by a learned potential and then loosely by DFT, which in a few left the potential's cell as it was.", "In our tests the cohesive energies of 22 transition metals missed by 0.4 eV per atom on average, and a compound carries its elements' errors in proportion.", "The states at the Fermi level are averaged over about 0.1 eV.", "The formation energy is relative to hcp Hf, fcc Ir, fcc Al and diamond Si.", "Our list of phases has no other structure of this formula, so none was compared."], "values": {"formation_energy_eV_per_atom": -0.761, "energy_above_hull_meV_per_atom": 79, "cohesive_energy_eV_per_atom": 5.91, "band_gap_eV": 0.0, "states_at_fermi_level_per_eV_per_atom": 0.6, "unenhanced_sommerfeld_coefficient_mJ_per_K2_per_mol_of_atoms": 1.42, "density_g_per_cm3": 9.69, "volume_Å3_per_atom": 16.47, "magnetic_order": "none", "formation_energy_with_spin_orbit_eV_per_atom": -0.766, "band_gap_with_spin_orbit_eV": 0.0, "states_at_fermi_level_with_spin_orbit_per_eV_per_atom": 0.51, "dimensions_of_bonding": 3, "is_polar": false, "nearest_neighbours_Å": {"Ir–Al": 2.54, "Al–Si": 2.55, "Hf–Ir": 2.79}, "neighbours": {"Hf": "1 Ir at 2.79 Å, 4 Si at 2.79 Å, 6 Al (2 at 2.96 and 4 at 3.13 Å) and 4 Hf at 3.39 Å", "Ir": "6 Al at 2.54 Å and 3 Hf at 2.79 Å", "Al": "2 Ir at 2.54 Å, 2 Si at 2.55 Å, 2 Al at 2.74 Å and 6 Hf (2 at 2.96 and 4 at 3.13 Å)", "Si": "3 Al at 2.55 Å and 6 Hf at 2.79 Å"}, "shortest_distances_of_other_pairs_Å": {"Si–Si": 3.79, "Ir–Ir": 3.97}, "lowest_mixture_of_other_formulas": [{"formula": "Hf2Ir3Al9", "space_group": "Cmcm", "share_of_atoms": 0.518, "formation_energy_eV_per_atom": -0.829, "structure_is_by_analogy": true}, {"formula": "HfSi", "space_group": "Pnma", "share_of_atoms": 0.296, "formation_energy_eV_per_atom": -0.857, "structure_is_from": "the Materials Project"}, {"formula": "Hf3Si2", "space_group": "P4/mbm", "share_of_atoms": 0.185, "formation_energy_eV_per_atom": -0.843, "structure_is_from": "the Materials Project"}], "energy_above_that_mixture_meV_per_atom": 79}, "structure": {"cell": {"a": 6.565, "c": 3.971}, "sites": [["Hf", "3f", 0.4245, 0, 0], ["Ir", "1a", 0, 0, 0], ["Al", "3g", 0.759, 0, 0.5], ["Si", "2d", "1/3", "2/3", 0.5]], "relaxed_in": "r²SCAN", "before_relaxation": {"source": "a calculated one from the Alexandria database", "space_group": "P-62m", "cell": {"a": 6.63, "c": 3.962}, "sites": [["Hf", "3f", 0.4184, 0, 0], ["Ir", "1a", 0, 0, 0], ["Al", "3g", 0.7568, 0, 0.5], ["Si", "2d", "1/3", "2/3", 0.5]]}}, "notes_on_the_results": {"notes": ["No lower state came from starting with parallel or opposed spins."]}, "run_times": {"relaxation_and_ground_state": ["The learned potential PET-MAD, first guess at the structure, which DFT may not use (9 atoms): 9 s on 4 vCPUs (AMD EPYC).", "r²SCAN single point, 11 runs: from 5 s (9 atoms, 270 k-points, light settings) to 17 s (18 atoms, 135 k-points, spin-polarised, light settings) on 4 vCPUs (AMD EPYC), summing to 2.1 min.", "r²SCAN single point, 3 runs (18 atoms, spin-polarised, light settings): from 23 s (180 k-points) to 26 s (162 k-points) on 16 vCPUs (AMD EPYC), summing to 72 s.", "r²SCAN relaxation (9 atoms, 360 k-points, 4 steps): 18 s on 4 vCPUs (AMD EPYC).", "r²SCAN relaxation (9 atoms, 832 k-points, 5 steps): 9 s on 16 vCPUs (AMD EPYC).", "r²SCAN single point with band energies (9 atoms, 360 k-points, bands at 144 k-points): 14 s on 4 vCPUs (AMD EPYC).", "r²SCAN single point with density of states (9 atoms, 200 k-points, 1,600-point k-mesh for the density of states): 23 s on 4 vCPUs (AMD EPYC).", "r²SCAN+SOC single point with density of states (9 atoms, 200 k-points, 1,600-point k-mesh for the density of states): 25 s on 16 vCPUs (AMD EPYC).", "Together these used 41 vCPU-minutes."]}}